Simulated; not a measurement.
{"formula": "GeO2", "space_group": "P2_1/c", "property": "Bader charges", "method": {"name": "r²SCAN, with Bader's analysis of the density", "program": "our DFT code", "known_error": "In our tests on over 100 crystals, our DFT code's and VASP's mean charges of an element differed by 0.01 e in the median, and by about 0.3 e at most, in perchlorates, where our DFT code's match a calculation with all the electrons."}, "notes": ["A Bader charge is not an oxidation state: in a salt it's usually smaller, and in an alloy it also counts how the atoms share the space.", "Our own script averages the atoms' charges, and gives any maximum of the density on a bond between two like atoms of a non-metal or metalloid to those atoms.", "The remaining notes are on the crystal's structure and ground state.", "The gap in r²SCAN is typically 20 to 30% too narrow, by our tests."], "structure": {"cell": {"a": 7.348, "b": 4.32, "c": 5.321, "beta": 101.96}, "sites": [["Ge", "2a", 0, 0, 0], ["Ge", "4e", 0.3347, 0.0033, 0.7943], ["O", "4e", 0.1111, 0.7157, 0.2648], ["O", "4e", 0.2221, 0.2291, 0.0345], ["O", "4e", 0.4463, 0.7332, 0.5972]], "relaxed_in": "r²SCAN", "starting_structure": "a calculated one from the Open Quantum Materials Database"}, "values": {"mean_charges_e": {"Ge": 2.59, "O": -1.3}, "mean_basin_volumes_Å3": {"Ge": 6.0, "O": 10.8}}, "ground_state": {"method": "r²SCAN", "program": "our DFT code", "energy_above_hull_meV_per_atom": 29, "magnetic_order": "none"}, "notes_on_the_results": {"notes": ["The remaining notes are on the crystal's structure and ground state.", "The crystal lies 29 meV per atom above another structure of this formula, one from the Materials Project in space group P4_2/mnm."]}, "run_times": {"this_property": ["Our DFT code, r²SCAN single point with Bader charges (18 atoms, 240 k-points): 10 s on 16 vCPUs (AMD EPYC)."]}}